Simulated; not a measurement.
{"formula": "Nb5Ga3", "space_group": "I4/mcm", "property": "vacancy", "of": {"defect": "Ga vacancy", "site": ["Ga", "4a", 0, 0, 0.25], "charge": 0}, "method": {"name": "r²SCAN supercell, relaxed in a fixed cell", "program": "dft", "known_error": "In 25 pure metals the vacancy's energy was 0.3 eV from the measured one on average and up to 1.1 eV off; no alloy or metallic compound was checked, and of magnetic compounds only two oxides, whose O vacancies were 0.3 and 0.9 eV too high."}, "notes": ["It is in a supercell of 48 atoms that repeats every 10.3 Å.", "In the compound the chemical potential of Ga is at most its element's, and wherever it is lower, the vacancy costs less by as much.", "An element's sites are numbered in the order in which the structure lists them."], "structure": {"cell": {"a": 10.318, "c": 5.053}, "sites": [["Nb", "4b", 0, 0.5, 0.25], ["Nb", "16k", 0.0759, 0.2207, 0], ["Ga", "4a", 0, 0, 0.25], ["Ga", "8h", 0.1652, 0.6652, 0]], "relaxed_in": "r²SCAN", "starting_structure": "a calculated one from the Materials Project"}, "values": {"formation_energy_with_its_atom_put_in_its_element_eV": 3.14, "the_same_with_no_atom_moved_eV": 3.37, "element_as": "α-Ga (space group Cmce)", "change_of_net_moment_muB": 0.0}, "ground_state": {"method": "r²SCAN", "program": "dft", "energy_above_hull_meV_per_atom": 10, "magnetic_order": "none"}, "notes_on_the_results": {"notes": ["Of the sites that DFT relaxed, the cheapest is Ga1.", "Relaxing moves the nearest atoms: 2 Ga by 0.09 Å inwards; 8 Nb by 0.06 Å inwards.", "A learned potential (PET-OMat) gave DFT its first guesses, and found no other low minimum by pushing the atoms around this vacancy. Also relaxed: Ga2, 0.57 eV higher (its largest move is Nb's 0.14 Å). That comparison is only on the relaxation's coarser k-points."]}, "run_times": {"this_property": ["The learned potential PET-OMat, relaxations of a supercell with a vacancy (47 atoms, 2 defect positions): 27 s on 16 vCPUs (AMD EPYC).", "r²SCAN relaxation in a fixed cell, 3 runs (3×3×3 k-mesh, 5 steps): from 26 s to 35 s (both of those: 47 atoms) on 16 vCPUs (AMD EPYC), summing to 91 s.", "r²SCAN single point, 7 runs: from 23 s (47 atoms, 3×3×3 k-mesh) to 1.7 min (47 atoms, 200 k-points) on 16 vCPUs, summing to 6.0 min.", "r²SCAN single point, 2 runs: 6 s (16 atoms, 81 k-points) and 52 s (47 atoms, 3×3×3 k-mesh) on 4 vCPUs (AMD EPYC).", "Together these used 2.2 vCPU-hours.", "Its runs, timed or not, include those on the perfect crystal, but not any shared ones behind its element's energy."]}}